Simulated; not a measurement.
{"formula": "Pb4Eu3BiO14", "space_group": "R-3m", "property": "band gap", "method": {"name": "HSE06, without phonons or spin–orbit coupling", "program": "dft", "known_error": "We have no test on trivalent europium, whose empty 4f level may set the gap, and in our tests on three chalcogenides of divalent europium, whose gaps start from 4f levels, HSE06 was 1 to 1.5 eV narrower than the measured gap."}, "notes": ["The least direct gap is taken within one spin.", "Spin–orbit coupling, which is left out, splits a partly filled f shell, and may change this gap markedly.", "Coordinates of k are in the reciprocal axes of the conventional cell.", "The remaining notes are on the crystal's structure and ground state.", "r²SCAN puts Eu's filled 4f levels too high, which narrows the gap of a compound of divalent Eu or closes it, and its volume can be 5% too small. It also binds trivalent Eu too weakly, by about 0.6 eV for each Eu atom beyond its usual error, in our test against measurement.", "r²SCAN can choose the wrong magnetic order, or give one to a crystal that really has none."], "caution": "The crystal's structure or ground state is in some doubt; see the notes after the results.", "values": {"band_gap_eV": 2.39, "gap_type": "indirect", "valence_top_at": "zone-boundary point k = (0, 0, 1.5)", "conduction_bottom_at": "Γ", "least_direct_gap_eV": 2.57, "least_direct_gap_at": "Γ", "band_gap_with_spin_orbit_eV": null}, "structure": {"cell": {"a": 7.647, "c": 18.719}, "sites": [["Pb", "3a", 0, 0, 0], ["Pb", "9d", 0.5, 0, 0.5], ["Eu", "9e", 0.5, 0, 0], ["Bi", "3b", 0, 0, 0.5], ["O", "6c", 0, 0, 0.3729], ["O", "18h", 0.145, 0.855, 0.1983], ["O", "18h", 0.1461, 0.8539, 0.948]], "relaxed_in": "r²SCAN", "starting_structure": "a guess, made by putting other elements into another crystal's structure, and relaxing or resizing it with learned potentials"}, "ground_state": {"method": "r²SCAN", "program": "dft", "energy_above_hull_meV_per_atom": 3, "band_gap_eV": 0.3, "band_gap_with_spin_orbit_eV": 0.31, "magnetic_order": "ferromagnetic", "kind_of_order_is_decided_in_this_method": false}, "notes_on_the_results": {"notes": ["Both edges belong to the majority spin.", "HSE06 with spin–orbit coupling isn't set up here for magnets. The change that the coupling makes in r²SCAN would leave a gap of 2.40 eV, but what it does to this partly filled shell there needn't hold in HSE06.", "The remaining notes are on the crystal's structure and ground state.", "Its Eu has a moment of about 6 μB, which marks it as trivalent, or nearly so. The real trivalent ion has no moment in its ground state, since its orbital moment, which is left out here, cancels its spin. r²SCAN also puts its one empty majority-spin 4f level at or just above the Fermi level, which closes any real gap or makes it far too narrow.", "The magnetic order is undecided, since the lowest states are too close to rank with confidence.", "The gap depends on the order: in r²SCAN and on the same k-points, another state, with opposed spins and no net moment, has a gap that is 0.21 eV wider."]}, "run_times": {"this_property": ["HSE06 single point with band energies (22 atoms, 3×3×3 k-mesh, bands at 3 k-points, spin-polarised): 1.7 min on 16 vCPUs (Intel Xeon)."]}}